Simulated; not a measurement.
{"film": "amorphous In–Ga oxide (In:Ga = 1:5)", "defect": "one N in place of an O", "series": "N atoms in place of O in amorphous In–Ga oxide (In:Ga = 1:5), from site to site", "method": "Plane-wave PAW DFT in our DFT code, at the one k-point (¼, ¼, ¼) and at the film's own fixed lattice. r²SCAN found the structures, with the middle of a smooth cutoff at 330 eV in the searches and then at 540 eV. HSE06, DD-PBE0 and HISS are single points at those structures, at 510 eV. DD-PBE0 has 1/ε∞ = 0.298 of exact exchange, by the film's calculated ε∞, and HISS is a double range-separated hybrid. An even number of electrons was relaxed without spin, and then tested for a lower magnetic state in r²SCAN, but not in the hybrids. \"HSE06, relaxed\" is no single point, but has each structure converged again in HSE06. At each charge DFT relaxed starting structures about the site. Where a first round of those gave a form of the wanted sort, with an even number of electrons, a learned potential proposed more. The lowest form of that sort was taken, which needn't be the lowest in the cell. Where hops were searched, it then settled, step by step, into any lower minimum that it reaches with its charge kept, either over less than 0.2 eV or, if that minimum is no hop away, by a way no higher than its lowest hop. The film wasn't annealed about it. At −1 it's the ion N³⁻ at the chosen O's site, or within 2.5 Å of it. At 0 that N has one hole, and at +1 it's bonded to a neighbouring O, wherever the two then lie. A lone N with two holes, or one that is bonded to several O, wasn't searched. A single hole counts as trapped if two atoms have at least 0.45 of its spin in r²SCAN, by Hirshfeld's moments. r²SCAN tends to spread a hole, and to distort the film too little about it. It may find none where a hybrid would, and the hybrids' single points may bind one too weakly. That, or a missed form, would make the correlation energy U too low. A formation energy has the Fermi level at the same method's conduction edge, counts N from ½N₂ and O from ½O₂ at rest, and has Kumagai and Oba's correction for a charge's images. A level (q/q′) is the Fermi level at which those charges' lowest forms tie. Unless they say otherwise, levels are counted from the same method's conduction edge in the perfect cell, with its atoms at rest, so a positive one is in the band. The valence edge is that cell's highest filled level, and a level under it means that the holes would rather be in the band. Two charges' forms may lie at different places, and what is calculated from both then includes the energy of that move. The edges are from a 2×2×2 mesh through Γ. Electrons that spread over more than a quarter of the atoms are the band's, and give no value. Atoms' charges and spins, lengths and harmonic wavenumbers are r²SCAN's, the last with all but the defect's own atoms held. A free energy adds the ideal gases, those atoms' modes and an O₂'s spin states, less the chosen O's three modes for each O of the film that those atoms include or replace, and no other change in the film's vibrations or edges. To see whether the glass itself had relaxed, each of r²SCAN's forms was undone and relaxed, which can miss a gain. A form one hop away wasn't, and may include one. It's the end of a hop that was recorded, and others may end lower. In, Ga and Zn count as bonded to O, F or N within 2.65, 2.35 and 2.5 Å, and to Cl within 0.35 more. Two anions are bonded within 2.1 Å, or 2.3 with Cl. A metal's count of O leaves out an added O₂. Its bond to O is broken or made if it passes that length by 0.15 Å on both sides. Coordinates are in Å from the middle of the defect's anions, or from the O that has most of a lone hole, as are a form's distances to the chosen site and to other forms. The film's change leaves out any atom that is added or taken out, with its bonds.", "film's_making": "The film is modelled by 8 cubic, periodic and stoichiometric cells of 180 atoms, with no surface and no hydrogen of their own. A learned potential cooled each from a melt, at 10 K/ps from 1,900 to 700 K, at no pressure. r²SCAN relaxed the cells to zero pressure, though a cube keeps a shear stress of about 1 GPa, and aged them: it put a vacancy (neutral, and +2) or a proton at each O, or a hydride beside each metal atom, relaxed, undid that and relaxed again, and kept any form that was over 0.04 eV lower with no O–O or metal–metal bond. A wider search can still find lower ones. A sputtered or ALD film isn't made so, and its structure may differ.", "known_errors": "At 30 sites of ten such defects in three compositions, r²SCAN's search was repeated with up to twice the starts and other random shakes. Of their 55 forms, 51 kept their energy within 0.05 eV. The other four differed by 0.3 to 0.5 eV (20 to 35% of r²SCAN's mean gap), two each way, so a search can miss a lower form. In cells four times as large, relaxed again in r²SCAN at the lower cutoff and with no new search, 55 formation energies moved by 0.13 eV, and 39 levels by 0.12 (root mean squares; both about 9% of that gap). Those of charged added O, of two holes and of two trapped electrons moved by up to 0.5. At the same structures, 16 r²SCAN levels differed in VASP by 0.04 eV, and 47 formation energies by 0.08 (root mean squares; 3 and 6% of that gap). From each method's conduction edge, 27 two-electron levels of added O, and of N, F or Cl in an O's place, lay on average 0.60 eV higher in r²SCAN than in the RPA with G₀W₀'s edge, and 0.42 higher in HSE06 (20 and 14% of G₀W₀'s gap). DD-PBE0's and HISS's differed from the RPA's by 2 and 4% of it (root mean squares).", "lab_check": "No energy or level of this defect in an amorphous film was compared with a measurement, so those and their trends with composition are unchecked. In crystals, the enthalpies of making Zn₃N₂, GaN and InN from their metals' oxides and N₂, with O₂ given off, were compared with measured ones, at 298 K and with r²SCAN's harmonic modes. HSE06's were 8% too low (0.39 eV for each N; a root mean square), which misses our bar of 0.2 eV, DD-PBE0's 8%, r²SCAN's 6% and HISS's 3%. HSE06's changes between metals were off by 22% of the measured changes, within our bar of 50%. In crystalline ZnO, the (0/−1) level's depth under the conduction edge was compared with a measured optical threshold. HSE06's was 45% too shallow (0.95 eV), which misses our bar of 0.3 eV, r²SCAN's 72%, DD-PBE0's 30% and HISS's 27%, though a threshold can overstate a level's depth. There HSE06 puts most of the neutral form's hole on N, as is observed. The level's change between oxides is unchecked. HSE06's gap of amorphous InGaZnO₄ is 21% under measured ones, and DD-PBE0's and HISS's are 8 to 9% over.", "cell": {"atoms": "In12 Ga60 O108", "side_Å": 12.96, "film's_density_g/cm³": 5.5}, "site": "cell 5, site 147 (Ga3), an O that was chosen at random, apart from its cell's others", "that_O_in_the_perfect_film": {"its_metals_(and_how_many_O_each_has)": "Ga at 1.85 Å (4 O), Ga at 1.90 Å (5 O), Ga at 1.91 Å (5 O)", "Bader_charge_e": -1.32, "electron's_potential_energy_over_the_mean_at_O_eV": -0.59, "atoms_within_3.5_Å_of_it_xyz": "O 0.00 0.00 0.00; Ga -1.01 -1.36 -0.75; Ga -0.53 1.81 -0.25; Ga 1.11 -0.53 1.45; O 1.93 -1.97 0.48; O -1.78 1.98 1.10; O 0.88 0.95 2.59; O 0.70 -0.55 -2.78; O -2.03 -0.57 -2.03; O -0.05 -1.62 2.53; O 0.89 2.22 -1.92; Ga 1.94 0.77 -2.26; O 0.78 2.93 0.56; O -0.23 -2.86 -1.49; O -1.55 2.39 -1.68; O -2.19 -2.56 0.08; O 3.24 0.13 -1.11"}, "cell's_gap_eV": {"r²SCAN": 2.15, "HSE06": 3.26, "DD-PBE0": 4.45, "HISS": 4.27, "HSE06, relaxed": 3.32}, "calculated_static_permittivity_in_the_correction": 11.8, "charges": [{"charge": "+1", "starting_structures": "33", "it_is": "N bonded to an O", "bonds": ["O–N at 1.555 Å"], "its_anions": [{"atom": "O", "its_metals_(and_how_many_O_each_has)": "Ga at 1.97 Å (4 O), Ga at 2.00 Å (5 O)", "Bader_charge_e": -0.87}, {"atom": "N", "its_metals_(and_how_many_O_each_has)": "Ga at 1.92 Å (3 O), Ga at 1.92 Å (4 O), Ga at 1.95 Å (4 O)", "Bader_charge_e": -0.97}], "from_the_chosen_site_Å": 1.17, "film's_change": {"furthest_move": "O by 1.04 Å", "move_over_0.5_Å": "2 O", "bonds_broken": "1 Ga–O", "bonds_made": "1 Ga–O"}, "atoms_within_3.5_Å_xyz": "O -0.51 0.47 0.35; N 0.51 -0.47 -0.35; Ga 0.48 1.27 -1.16; Ga -0.36 -1.91 -1.27; Ga 1.85 -1.14 0.90; Ga -0.27 1.39 2.11; O 1.64 0.35 2.06; O 1.58 2.38 -0.12; O 0.72 -2.27 1.96; O -0.78 1.97 -2.28; O -1.31 -1.15 -2.65; O -3.24 -0.28 0.11; O -1.20 0.18 3.14; O -1.95 2.43 1.54", "its_own_atoms'_wavenumbers_cm⁻¹": [796, 685, 586, 416, 352, 300], "formation_energy_eV": {"r²SCAN": 5.59, "HSE06": 5.78, "DD-PBE0": 6.32, "HISS": 6.41, "HSE06, relaxed": 5.81}, "of_which_the_images'_correction_in_r²SCAN_eV": 0.11, "to_add_for_a_free_energy_eV": {"against": "1 bar of N₂ and 0.2 bar of O₂"}}, {"charge": "0", "starting_structures": "8, of which 1 shared their charge with a band, or had no bond to hold it and 5 trapped their charge on other atoms", "its_anions": [{"atom": "N", "its_metals_(and_how_many_O_each_has)": "Ga at 1.89 Å (3 O), Ga at 1.93 Å (4 O), Ga at 1.93 Å (4 O)", "Bader_charge_e": -1.18, "spin": 0.75}], "atoms_with_at_least_0.1_of_the_hole's_spin": [{"atom": "N", "its_metals_(and_how_many_O_each_has)": "Ga at 1.89 Å (3 O), Ga at 1.93 Å (4 O), Ga at 1.93 Å (4 O)", "Bader_charge_e": -1.18, "spin": 0.75, "is_the_defect's_own_atom": true}], "from_the_chosen_site_Å": 0.04, "film's_change": {"furthest_move": "O by 0.09 Å"}, "atoms_within_3.5_Å_xyz": "N 0.00 0.00 0.00; Ga -1.04 -1.37 -0.77; Ga -0.49 1.83 -0.32; Ga 1.15 -0.53 1.46; O -1.74 1.90 1.07; O 1.98 -2.01 0.49; O 0.69 -0.53 -2.77; O 0.89 0.97 2.61; O -2.05 -0.60 -2.08; O -0.03 -1.62 2.52; O 0.90 2.24 -1.96; O 0.78 2.97 0.53; Ga 1.95 0.79 -2.31; O -0.23 -2.86 -1.53; O -1.54 2.43 -1.72; O -2.21 -2.59 0.03; O 3.23 0.13 -1.13", "formation_energy_eV": {"r²SCAN": 4.32, "HSE06": 4.42, "DD-PBE0": 4.43, "HISS": 4.5, "HSE06, relaxed": 4.42}}, {"charge": "−1", "starting_structures": "23", "it_is": "a nitride ion", "its_anions": [{"atom": "N", "its_metals_(and_how_many_O_each_has)": "Ga at 1.91 Å (3 O), Ga at 1.92 Å (4 O), Ga at 1.92 Å (3 O), Ga at 1.99 Å (3 O)", "Bader_charge_e": -1.64}], "from_the_chosen_site_Å": 0.32, "film's_change": {"furthest_move": "Ga by 0.77 Å", "move_over_0.5_Å": "2 Ga and 1 O", "bonds_broken": "1 Ga–O", "bonds_made": "1 Ga–O"}, "atoms_within_3.5_Å_xyz": "N 0.00 0.00 0.00; Ga -1.20 -1.39 -0.55; Ga 0.87 -0.56 1.62; Ga -0.83 1.73 0.04; Ga 1.30 0.44 -1.44; O 1.77 -2.12 0.79; O 0.62 -0.73 -2.72; O 0.74 2.20 -1.77; O -2.18 -0.67 -1.93; O 0.60 0.92 2.80; O 0.49 2.92 0.77; O -2.07 1.88 1.37; O -0.31 -1.66 2.67; O 3.02 -0.05 -0.99; O -0.50 -2.98 -1.20; O -1.76 2.36 -1.43", "its_own_atoms'_wavenumbers_cm⁻¹": [680, 655, 556], "formation_energy_eV": {"r²SCAN": 2.87, "HSE06": 2.53, "DD-PBE0": 2.03, "HISS": 2.19, "HSE06, relaxed": 2.49}, "of_which_the_images'_correction_in_r²SCAN_eV": 0.13, "to_add_for_a_free_energy_eV": {"against": "1 bar of N₂ and 0.2 bar of O₂", "100 °C": -0.04}}], "between_the_charges'_forms_in_r²SCAN_Å": {"+1 and 0": 1.1, "+1 and −1": 1.4, "0 and −1": 0.4}, "levels_from_the_conduction_edge_eV": {"(+1/−1)": {"r²SCAN": -1.36, "HSE06": -1.62, "DD-PBE0": -2.15, "HISS": -2.11, "HSE06, relaxed": -1.66}, "(+1/0)": {"r²SCAN": -1.28, "HSE06": -1.35, "DD-PBE0": -1.89, "HISS": -1.91, "HSE06, relaxed": -1.39}, "(0/−1)": {"r²SCAN": -1.45, "HSE06": -1.89, "DD-PBE0": -2.4, "HISS": -2.31, "HSE06, relaxed": -1.93}}, "those_levels_over_the_valence_edge_eV": {"(+1/−1)": {"r²SCAN": 0.79, "HSE06": 1.64, "DD-PBE0": 2.31, "HISS": 2.16, "HSE06, relaxed": 1.66}, "(+1/0)": {"r²SCAN": 0.87, "HSE06": 1.91, "DD-PBE0": 2.56, "HISS": 2.36, "HSE06, relaxed": 1.93}, "(0/−1)": {"r²SCAN": 0.7, "HSE06": 1.37, "DD-PBE0": 2.05, "HISS": 1.96, "HSE06, relaxed": 1.39}}, "correlation_energy_U,_the_second_electron's_level_less_the_first's_eV": {"r²SCAN": -0.18, "HSE06": -0.54, "DD-PBE0": -0.51, "HISS": -0.4, "HSE06, relaxed": -0.54}, "stablest_of_these_charges_at_the_conduction_edge,_before_any_hop": {"r²SCAN": "−1", "HSE06": "−1", "DD-PBE0": "−1", "HISS": "−1", "HSE06, relaxed": "−1"}, "those_methods_agree_on_it": true, "formation_energy_of_this_site's_bare_vacancy,_before_any_settling_elsewhere,_by_charge_eV": {"+2": {"r²SCAN": 4.62, "HSE06": 4.94, "DD-PBE0": 6.04, "HISS": 6.15, "HSE06, relaxed": 5.05}, "0": {"r²SCAN": 4.56, "HSE06": 4.4, "DD-PBE0": 4.5, "HISS": 4.8, "HSE06, relaxed": 4.4}}, "energy_of_filling_it_from_½N₂,_with_electrons_at_the_conduction_edge_eV": {"from charge 0 to −1": {"r²SCAN": -1.69, "HSE06": -1.87, "DD-PBE0": -2.47, "HISS": -2.61, "HSE06, relaxed": -1.91}, "from charge +2 to −1": {"r²SCAN": -1.75, "HSE06": -2.41, "DD-PBE0": -4.01, "HISS": -3.96, "HSE06, relaxed": -2.56}}, "note_on_the_runs": "A run of rough relaxations has up to four, with the time of all and the steps of the longest.", "run_times": ["rough r²SCAN relaxations of a search, in our DFT code, 27 runs (180 atoms): 83 to 2,291 s each on 4 vCPUs (AMD EPYC, Intel Xeon).", "relaxations with a learned potential, and not DFT, 2 runs (180 atoms): 8 to 9 s each on one shared H100.", "r²SCAN relaxation and single point, in our DFT code, 5 runs (180 atoms): 201 to 364 s each on 8 vCPUs (AMD EPYC, Intel Xeon).", "single points in HSE06, DD-PBE0, HISS, with the search for lower states, in our DFT code, 4 runs (180 atoms): 40 to 90 s each on one H100.", "HSE06 relaxation and single point, in our DFT code, 4 runs (180 atoms): 22 to 45 s each on one H100.", "r²SCAN force constants by finite differences, in our DFT code, 3 runs (180 atoms): 399 to 721 s each on 8 vCPUs (Intel Xeon).", "the molecule N₂ in each method, with its modes, in our DFT code (2 atoms): 297 s on 8 vCPUs (AMD EPYC).", "the molecule O₂ in each method, in our DFT code (2 atoms): 52 s on one H200.", "rough r²SCAN relaxations of a search, in our DFT code (180 atoms): 43 s on 8 vCPUs (AMD EPYC).", "single points in r²SCAN, HSE06, DD-PBE0, HISS, with the search for lower states, in our DFT code (180 atoms): 133 s on one H100.", "single points in HSE06, with the search for lower states, in our DFT code (180 atoms): 40 s on one H100."]}